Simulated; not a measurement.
{"formula": "Hf2Pd8P", "space_group": "Immm", "property": "optical response and colour of a metal", "method": {"name": "r²SCAN", "program": "dft", "known_error": "In our tests on 21 metals, its reflectance near 633 nm missed the measured one by 4 percentage points in the median, but by 19 to 28 in copper, TiN and AuAl₂, and in an earlier test by 38 in VN."}, "notes": ["The spectrum is that of independent particles, without local fields or spin–orbit coupling. The free electrons' damping isn't calculated, but taken as 0.1 eV. The transitions between bands are smeared by 0.1 eV, and their lifetimes, which would smooth peaks and dips, are left out.", "A reflectance is a flat surface's at normal incidence, and the colour is that of its mirror reflection in daylight. They and ε are means over polarisations. The film is free-standing and has that mean ε, and the sunlight is AM1.5G. The sphere is far smaller than the wavelength, and a value for a range is a mean over photon energy. The dip is the lowest clear local minimum from 390 to 750 nm, and its place is only rough.", "The lowest plasmon is taken as the first energy at which ε₁ rises through zero with an ε₂ under 2, or under 5 if that zero is sharp."], "structure": {"cell": {"a": 4.597, "b": 5.633, "c": 13.456}, "sites": [["Hf", "4i", 0, 0, 0.188], ["Pd", "4g", 0, 0.255, 0], ["Pd", "4j", 0.5, 0, 0.3084], ["Pd", "8l", 0, 0.2565, 0.3708], ["P", "2c", 0.5, 0.5, 0]], "relaxed_in": "r²SCAN", "starting_structure": "a calculated one from the Alexandria database"}, "values": {"unscreened_plasma_energy_of_free_electrons_eV": 3.19, "least_unscreened_plasma_energy_over_polarisations_eV": 2.03, "polarisation_of_plasmon_and_onset": "along a", "lowest_plasmon_eV": null, "interband_onset_eV": null, "reflectance_percent": {"450 nm": 50, "550 nm": 48, "633 nm": 45, "650 nm": 45}, "permittivity_at_633_nm": {"ε1": 13, "ε2": 18}, "dip_in_reflectance": {"wavelength_nm": 700, "reflectance_percent": 44}, "interband_ε2": {"0.5 eV": 29, "0.75 eV": 27, "1 eV": 22, "1.25 eV": 19, "1.5 eV": 17, "2 eV": 18, "3 eV": 17, "5 eV": 11}, "colour_CIELAB": {"L*": 75, "a*": -2, "b*": -3, "C*": 3}, "sunlight_absorbed_by_an_opaque_piece_percent": 49, "daylight_through_a_10_nm_film_percent": 21, "width_of_hyperbolic_range_eV": 0.0, "absorption_of_a_small_sphere_in_water_um2_per_um3": {"400 to 700 nm": 10, "700 to 1350 nm": 5.8}, "mean_interband_ε2_from_800_to_2500_nm": 22}, "ground_state": {"method": "r²SCAN", "program": "dft", "energy_above_hull_meV_per_atom": 63, "magnetic_order": "none"}, "notes_on_the_results": {"notes": ["The free electrons' plasma energy is 3.19 eV (4.3 along a, 2.8 along b and 2.0 along c). The plasmon is given for light polarised along a, where the crystal conducts best. That polarisation's ε₁ first rises through zero at 1.52 eV, but with an ε₂ of 13 that is too damped to count as a plasmon. That polarisation has no plasmon up to 24 eV.", "Up to 8 eV, the mean ε₂ of the transitions between bands has a local peak of 23 at 2.5 eV. For light polarised along a, the ε₂ of the transitions between bands is already over 1 at 0.3 eV, the lowest energy that is looked at, so no onset is given.", "At 633 nm, by axis, ε is 7.8 + 10i along a, 12 + 17i along b and 18 + 27i along c. Depending on the polarisation, it reflects 36% along a, 46% along b and 54% along c, a contrast of 17 points by the unrounded values.", "The absorption of a small sphere of it in water has no strong, clear peak between 0.5 and 5 eV, but rises to 47 μm² per μm³ by 5 eV. The sphere's plasmon needs ε₁ near −3.5 and a small ε₂.", "From 2.54 eV to 3.86 eV, ε₁ is negative for one polarisation and positive for another, and that is the widest of several such stretches. But to count as hyperbolic it has to be larger in size than ε₂ in both, and no such range is 0.05 eV wide. Within that stretch it comes nearest at 3.44 eV, where ε is 3.0 + 20i along a, 1.8 + 18i along b and −2.3 + 15i along c."]}, "run_times": {"this_property": ["r²SCAN single point with independent-particle optics (11 atoms, 432 k-points, 206 bands, k·p interpolation between the k-points): 8.2 min on 4 vCPUs (Intel Xeon)."]}}